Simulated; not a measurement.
{"formula": "YAgW2O8", "space_group": "P2/c", "property": "lattice thermal conductivity", "of": {"temperature_K": 300}, "method": {"name": "the phonons' Boltzmann equation with three-phonon, four-phonon and isotope scattering, and wave-like tunnelling between branches, on forces from r²SCAN", "program": "The DFT code, phono3py 4.13 and FourPhonon 1.3, with our own scripts for the force constants", "known_error": "In our test of r²SCAN near 300 K on 7 crystals with such strongly damped phonons, it was typically a factor of 1.4 from the measured value, and mostly too low."}, "notes": ["The crystal is taken as perfectly ordered, and any mixing of its elements on one kind of site, as in a solid solution, would usually lower the conductivity, and greatly if their masses differ widely.", "The conductivity is a mean over directions, for the perfect lattice as it is at 0 K, whether or not that survives to this temperature.", "The force constants were fitted to the forces in 70 randomly displaced supercells, with Born charges found by perturbation theory with r²SCAN.", "The strongest bonds set the cubic forces' share, which says little of a loosely held atom.", "The carriers' medians are weighted by the heat that each mode carries, and that of the free path needn't be the product of the other two. These medians follow whichever modes still carry the heat, so more scattering can raise them.", "Branches are counted from the lowest at each wavevector.", "The phonons' mesh has 315 wavevectors, and a listed mode's share of the heat is that of all its equivalent wavevectors together. The modes nearest Γ also stand for the longer waves that the mesh misses, so their shares, and those of the lowest frequencies, depend on the mesh. The four-phonon rates are sampled at random, so the lifetime and share of a mode that is scattered mostly that way can be far off.", "Tunnelling between branches is in the conductivity, and is left out of the shares of the heat and of the medians.", "An element's sites are numbered in the order in which the structure lists them.", "Wavevectors q are in the reciprocal axes of the conventional cell.", "The values leave out spin–orbit coupling.", "The remaining notes are on the crystal's structure and ground state.", "r²SCAN puts Cu's and Ag's filled d levels too high, so such a compound's gap is typically 0.8 to 1.5 eV too narrow, and can close."], "caution": "Some of these results are doubtful; see the notes after them.", "structure": {"cell": {"a": 5.175, "b": 5.803, "c": 11.096, "beta": 113.39}, "sites": [["Ag", "2e", 0, 0.2076, 0.25], ["Y", "2f", 0.5, 0.7809, 0.25], ["W", "4g", 0.2597, 0.3188, 0.0094], ["O", "4g", 0.1349, 0.3917, 0.5932], ["O", "4g", 0.2492, 0.1105, 0.1241], ["O", "4g", 0.2879, 0.1309, 0.8873], ["O", "4g", 0.3814, 0.432, 0.3862]], "relaxed_in": "r²SCAN", "starting_structure": "a calculated one from the Materials Project"}, "values": {"conductivity_W_per_m_K": 1.1, "conductivity_by_axis_W_per_m_K": {"a": 1.4, "b": 0.85, "c": 1.2}, "isotopically_pure_conductivity_W_per_m_K": 1.1, "conductivity_in_100_nm_grains_W_per_m_K": 1.1, "conductivity_by_axis_within_one_100_nm_grain_W_per_m_K": {"a": 1.3, "b": 0.83, "c": 1.2}, "frequency_below_which_heat_is_carried_in_100_nm_grains_cm-1": {"50%": 92, "90%": 692}, "percent_of_heat_by_the_lowest_three_branches_in_100_nm_grains": 31, "lattice_thermal_diffusivity_mm2_per_s": 0.46, "isochoric_heat_capacity_MJ_per_m3_K": 2.47, "heat_carriers": {"median_free_path_nm": 1.4, "median_speed_km_per_s": 1.9, "median_lifetime_ps": 0.76, "percent_of_heat_capacity_that_carries_half_the_heat": 4.1}, "frequency_below_which_heat_is_carried_cm-1": {"50%": 85, "90%": 674}, "percent_of_heat_by_frequency_cm-1": {"0 to 100": 55, "100 to 200": 12, "200 to 300": 9, "300 to 400": 7, "400 to 500": 3, "500 to 600": 2, "600 to 700": 4, "700 to 800": 3, "800 to 900": 6}, "percent_of_heat_by_branch": {"1": 8, "2": 14, "3": 12, "4": 6, "5": 6, "6": 1, "7 to 72": 53}, "modes_that_carry_the_most_heat": [{"branch": 3, "at": "q = (0, 0, 1/5)", "equivalent_wavevectors": 2, "frequency_cm-1": 33, "speed_km_per_s": 4.8, "lifetime_ps": 9.0, "percent_of_heat": 4.1}, {"branch": 2, "at": "q = (1/9, 0, 0)", "equivalent_wavevectors": 2, "frequency_cm-1": 20, "speed_km_per_s": 2.6, "lifetime_ps": 13, "percent_of_heat": 2.1}, {"branch": 3, "at": "q = (0, 1/7, 0)", "equivalent_wavevectors": 2, "frequency_cm-1": 33, "speed_km_per_s": 3.6, "lifetime_ps": 5.4, "percent_of_heat": 2.0}, {"branch": 5, "at": "q = (1/9, 1/7, 0)", "equivalent_wavevectors": 4, "frequency_cm-1": 54, "speed_km_per_s": 4.3, "lifetime_ps": 2.4, "percent_of_heat": 1.9}, {"branch": 2, "at": "q = (1/9, 1/7, −1/5)", "equivalent_wavevectors": 4, "frequency_cm-1": 31, "speed_km_per_s": 2.7, "lifetime_ps": 4.9, "percent_of_heat": 1.5}, {"branch": 4, "at": "q = (1/9, 0, 0)", "equivalent_wavevectors": 2, "frequency_cm-1": 42, "speed_km_per_s": 4.8, "lifetime_ps": 2.6, "percent_of_heat": 1.4}, {"branch": 1, "at": "q = (1/9, 0, −1/5)", "equivalent_wavevectors": 2, "frequency_cm-1": 15, "speed_km_per_s": 2.2, "lifetime_ps": 10, "percent_of_heat": 1.2}, {"branch": 4, "at": "q = (0, 1/7, 1/5)", "equivalent_wavevectors": 4, "frequency_cm-1": 44, "speed_km_per_s": 3.9, "lifetime_ps": 1.9, "percent_of_heat": 1.2}], "heat_capacity_weighted_anharmonic_linewidth_percent_of_frequency": 6.5, "cubic_forces_at_classical_thermal_displacements_percent_of_harmonic": 15, "four_phonon_percent_of_heat_carrying_phonons_scattering": 21, "tunnelling_percent_of_conductivity": 42}, "ground_state": {"method": "r²SCAN", "program": "dft", "energy_above_hull_meV_per_atom": 24, "magnetic_order": "none"}, "notes_on_the_results": {"notes": ["The conductivity would be 23% higher without four-phonon scattering, and unchanged in the relaxation-time approximation.", "Our own correction for the longest sound waves, which phono3py's mesh samples poorly, gives 5% of the conductivity.", "The grains' walls are taken to scatter every phonon. The conductivity in grains includes 0.48 W/(m K) of tunnelling, which was calculated again with the walls' scattering added to the modes' widths. The values by axis within one grain include tunnelling.", "Tunnelling isn't calculated again for the mean values without four-phonon scattering and with one isotope of each element, but is held at 0.48 W/(m K).", "By the fitted force constants, the lowest optical mode at Γ is 28 cm⁻¹, with 51% of its kinetic energy on W and 34% on O (17% on O4 and 11% on O3); and the lowest mode of the waves that double the cell, at q = (0, 0, 1/2), is 25 cm⁻¹, with 59% of its kinetic energy on W, 23% on O and 16% on Ag. Under 40 cm⁻¹ the fit can be off by tens of cm⁻¹, and can hide a weak instability. A mode can be low because its atoms are heavy, so these shares needn't show which atom is held most loosely.", "At 300 K its phonons are strongly damped. Heat then also shifts their frequencies, which is left out, and can change the value by a third or more.", "A separate calculation of its harmonic spectrum, by frozen waves, found no imaginary mode at its own wavevectors.", "The remaining notes are on the crystal's structure and ground state.", "The crystal lies 24 meV per atom above another structure of this formula, one from the Materials Project in space group C2/m."]}, "run_times": {"this_property": ["Drawing of randomly displaced supercells: 2 s on 4 vCPUs (Intel Xeon).", "r²SCAN single point, 58 runs: from 7 s (72 atoms, 4 k-points) to 37 s (120 atoms, 6 k-points) on 16 vCPUs, summing to 16 min.", "r²SCAN single point, 16 runs: from 15 s (72 atoms, 2 k-points) to 79 s (96 atoms, 2 k-points) on 4 vCPUs (Intel Xeon), summing to 9.1 min.", "r²SCAN DFPT permittivity and Born charges with their ground state (24 atoms, 48 k-points, further k-points of its own for the field's response): 52 s on 16 vCPUs (Intel Xeon).", "phono3py and FourPhonon, phonon Boltzmann transport with three-phonon scattering and randomly sampled four-phonon processes, after a fit of force constants to given forces (24 atoms, 315 three-phonon q-points): 7.7 min on 16 vCPUs (Intel Xeon).", "Together these used 7.1 vCPU-hours."]}}